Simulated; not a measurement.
{"material": "amorphous SiO₂/largely crystalline HfO₂ with an oxide layer of 75% La and 25% Zr", "family": "dipole layers between amorphous silica and largely crystalline hafnia", "design": {"dopant": "La", "codopant": "Zr", "share": 25}, "added_cations_1e14_per_cm2": {"La": 5.44, "Zr": 1.81}, "method": "Learned potentials made this structure. NEP89 quenched the two films, and PET-MAD relaxed them, and then, with every mass set to 25 u, melted the middle of the stack at 5000 K, held it at 3200 K for 4.5 ps, cooled it to 1400 K in 9 ps and then to 100 K, and relaxed it. r²SCAN at 500 eV (PAW, Γ point, dipole correction) then relaxed it for up to 12 steps, towards 0.12 eV/Å. Atoms tagged 0 stayed where the potentials put them, and those tagged 2 moved as one body. The undoped stacks' and crystalline oxides' values were calculated beforehand in the DFT code, with the same PAW files. A threshold shift is the vacuum step of a blank, which is the same stack with a layer of HfO₂, less this stack's.", "check_against_measurements": "This method missed its check: for six elements, differences between mean shifts were 0.32 V off, where 0.25 was allowed and predicting no change gives 0.44. That supports a large change's direction, and not its size. The other quantities are unchecked. No measured shift was compared for Zr.", "limits": "There is no silicon channel, gate metal or fixed charge, and the layer was put at the interface by hand. The potentials have no explicit long-range electrostatics. PET-MAD's energies favour large dipoles more than r²SCAN's do, so it probably exaggerates differences between layers. The slab's free faces can set its gap. The melt's height is fixed by an assumed volume for each oxide, which the added thickness mostly repeats.", "note": "This is one small glass. Its step scatters from glass to glass by 0.6 to 1.2 V, depending on the layer, so only the mean of many is a prediction. A state's shares are as the DFT code divides it among the atoms, and another division would give other shares.", "zero_of_the_shifts": "The blank only adds HfO₂ to HfO₂, which should shift nothing, yet its vacuum step lies 0.26 ± 0.05 V from that of the stack with no layer, for an unknown cause. So the zero of these shifts is unsure by about that much, and those from the blank were mostly more negative than the measured ones.", "threshold_shift_of_all_cells_V": {"mean": -0.582, "standard_error": 0.071, "cells": 128, "mean_from_the_stack_with_no_layer": -0.317}, "r2SCAN": {"vacuum_step_hafnia_less_silica_eV": -1.427, "slab_gap_eV": 4.503, "highest_filled_state_shares": {"O": 0.94, "Si": 0.02, "Hf": 0.01, "La": 0.03, "Zr": 0.0}, "lowest_empty_state_shares": {"O": 0.39, "Si": 0.0, "Hf": 0.6, "La": 0.01, "Zr": 0.0}, "threshold_shift_V": -0.073, "largest_force_left_eV_per_angstrom": 0.145, "dopants": {"La": {"effective_coordination_number": 5.53, "oxygen_bond_angstrom": 2.433, "share_of_its_oxygens_on_Si": 0.46, "share_of_its_oxygens_on_Hf": 0.5}, "Zr": {"effective_coordination_number": 4.73, "oxygen_bond_angstrom": 2.048, "share_of_its_oxygens_on_Si": 0.5, "share_of_its_oxygens_on_Hf": 0.4}}, "Si_O_Si_bridges": 40, "oxygens_on_one_Si": 16, "O_O_bonds": 0}, "structure_from_the_learned_potentials": {"cell_angstrom": [10.5, 10.5, 29.0], "elements": "O Si O O O O Si O O O Si O O O Si O O Si O Si O Si O O O Si O Si Si O Si Si O O O O Si O O O O O Si O O O O O Si Si Si Si O O O O O O O O Si O O Si Si Si O O Si O Si O O Hf O Hf Hf Hf Hf O Hf O Hf Hf O O Hf O Hf O Hf O Hf O O Hf O O O Hf O Hf O O O O O O O O O O Hf O O O O O O O O O O O Hf Hf Hf O Hf O O Hf O O O O Hf O Hf O Hf O O O La O La La O La La Zr O O O O O O La O O O Zr O O", "tags": "010100001001101001000101011101000010001111011110110101011011111010010011112211221221121212112222111112212221122121222111122212211112121112222121111111111111111111111", "positions_angstrom": [[2.121, 7.28, 5.022], [6.864, 9.691, 9.261], [10.264, 1.556, 7.757], [8.18, 1.67, 16.716], [2.691, 8.242, 7.512], [8.355, 8.876, 6.577], [4.831, 10.38, 5.906], [0.05, 10.174, 5.797], [5.61, 9.794, 10.273], [6.27, 8.581, 8.145], [0.687, 0.964, 6.534], [0.118, 9.092, 11.108], [1.249, 2.972, 9.893], [10.127, 7.461, 5.393], [0.475, 7.51, 11.027], [0.096, 8.623, 7.809], [5.405, 4.219, 6.172], [5.315, 5.469, 10.004], [1.073, 3.748, 7.362], [0.381, 2.865, 8.516], [3.674, 9.359, 5.328], [1.437, 3.218, 11.532], [3.021, 3.514, 5.499], [8.131, 9.05, 10.07], [0.8, 4.905, 5.038], [4.645, 6.646, 18.085], [7.233, 3.908, 17.889], [5.824, 2.896, 11.285], [0.868, 6.426, 5.606], [5.031, 3.885, 10.313], [1.425, 3.586, 5.787], [3.498, 0.993, 8.129], [4.831, 1.484, 5.432], [4.603, 10.494, 7.498], [9.317, 0.858, 10.66], [6.742, 6.724, 6.415], [9.913, 8.779, 6.347], [4.023, 2.496, 7.731], [3.393, 0.64, 9.703], [2.424, 4.531, 11.697], [7.326, 2.633, 10.766], [0.087, 3.7, 12.4], [6.857, 8.356, 6.659], [3.992, 6.312, 10.522], [1.748, 7.084, 11.986], [9.291, 3.069, 9.169], [9.054, 4.123, 14.561], [1.055, 6.288, 7.225], [3.017, 6.023, 11.767], [10.467, 3.416, 14.037], [1.317, 7.613, 8.115], [9.135, 9.804, 11.14], [0.813, 2.128, 5.384], [9.721, 6.642, 11.468], [2.126, 0.716, 7.276], [3.868, 9.81, 12.166], [5.047, 1.515, 11.524], [6.137, 9.443, 5.663], [7.406, 0.745, 8.9], [1.237, 7.191, 9.634], [4.418, 0.174, 10.901], [2.017, 1.926, 12.264], [3.742, 6.408, 13.183], [5.452, 5.758, 6.786], [8.361, 1.844, 9.771], [3.242, 7.932, 5.994], [4.287, 6.706, 6.179], [6.601, 5.937, 10.841], [4.372, 2.923, 6.188], [5.309, 5.519, 8.392], [5.592, 2.71, 14.177], [5.728, 3.868, 15.364], [7.553, 6.058, 16.448], [7.912, 5.889, 18.441], [2.611, 3.4, 21.957], [4.362, 4.814, 22.442], [6.025, 3.647, 19.575], [9.481, 3.41, 19.848], [4.361, 10.061, 22.456], [6.116, 5.926, 22.162], [6.264, 8.962, 19.794], [9.61, 3.396, 21.96], [0.861, 4.811, 22.442], [2.499, 8.604, 19.867], [4.321, 4.385, 20.421], [2.611, 0.674, 22.16], [9.633, 8.51, 19.855], [4.36, 8.687, 23.928], [1.069, 0.568, 17.932], [7.858, 3.438, 23.915], [6.374, 7.614, 15.873], [0.862, 7.267, 19.937], [9.612, 2.145, 23.544], [2.611, 8.648, 21.972], [4.358, 3.442, 23.913], [0.862, 10.06, 22.456], [2.23, 4.427, 18.058], [2.439, 9.558, 18.087], [2.212, 1.571, 19.252], [0.881, 5.916, 18.441], [5.764, 5.696, 18.82], [7.863, 4.812, 22.446], [0.861, 6.246, 23.973], [8.017, 9.953, 20.322], [4.362, 1.003, 23.973], [6.109, 3.402, 21.958], [6.109, 8.649, 21.973], [10.074, 1.84, 18.753], [7.891, 4.743, 20.281], [0.862, 1.002, 23.974], [0.864, 3.44, 23.913], [9.541, 7.208, 18.188], [2.612, 7.393, 23.552], [0.258, 10.074, 15.97], [7.867, 6.246, 23.976], [9.611, 0.669, 22.165], [6.114, 0.674, 22.162], [4.522, 6.301, 16.508], [1.094, 6.95, 16.75], [4.576, 2.797, 18.402], [0.833, 9.786, 20.308], [9.613, 5.924, 22.158], [9.61, 8.645, 21.971], [4.362, 6.247, 23.972], [8.219, 0.805, 18.537], [7.86, 10.059, 22.458], [6.112, 2.15, 23.543], [9.689, 9.795, 18.257], [2.708, 3.367, 19.741], [2.347, 1.359, 16.519], [3.284, 6.904, 18.937], [2.612, 2.15, 23.542], [4.337, 9.521, 20.261], [2.61, 5.926, 22.157], [5.498, 8.095, 18.0], [6.263, 7.361, 13.918], [9.922, 8.311, 16.428], [7.862, 1.0, 23.978], [9.613, 7.392, 23.552], [0.862, 8.687, 23.928], [6.113, 7.395, 23.553], [7.682, 2.231, 19.829], [7.857, 8.686, 23.929], [10.383, 1.816, 14.295], [4.381, 0.065, 17.198], [2.585, 8.708, 14.379], [1.429, 6.563, 14.475], [7.924, 6.133, 12.627], [5.073, 9.215, 15.348], [1.997, 0.631, 14.124], [8.59, 0.249, 14.615], [4.322, 8.406, 13.588], [0.871, 4.355, 20.272], [1.271, 4.086, 14.795], [4.215, 1.961, 14.553], [7.938, 8.868, 16.13], [9.92, 7.518, 14.627], [6.345, 0.011, 18.446], [3.416, 3.666, 16.253], [5.811, 3.55, 12.788], [6.972, 1.925, 14.471], [7.688, 7.51, 19.749], [7.649, 3.505, 15.995], [9.702, 4.733, 18.302], [8.533, 9.716, 12.618]]}, "structure_after_r2SCAN": {"cell_angstrom": [10.5, 10.5, 29.0], "elements": "O Si O O O O Si O O O Si O O O Si O O Si O Si O Si O O O Si O Si Si O Si Si O O O O Si O O O O O Si O O O O O Si Si Si Si O O O O O O O O Si O O Si Si Si O O Si O Si O O Hf O Hf Hf Hf Hf O Hf O Hf Hf O O Hf O Hf O Hf O Hf O O Hf O O O Hf O Hf O O O O O O O O O O Hf O O O O O O O O O O O Hf Hf Hf O Hf O O Hf O O O O Hf O Hf O Hf O O O La O La La O La La Zr O O O O O O La O O O Zr O O", "tags": "010100001001101001000101011101000010001111011110110101011011111010010011112211221221121212112222111112212221122121222111122212211112121112222121111111111111111111111", "positions_angstrom": [[2.121, 7.28, 5.022], [6.859, 9.696, 9.234], [10.264, 1.556, 7.757], [8.163, 1.485, 16.554], [2.691, 8.242, 7.512], [8.355, 8.876, 6.577], [4.831, 10.38, 5.906], [0.05, 10.174, 5.797], [5.647, 9.785, 10.299], [6.27, 8.581, 8.145], [0.687, 0.964, 6.534], [0.158, 9.107, 11.013], [1.288, 2.985, 9.851], [10.127, 7.461, 5.393], [0.555, 7.528, 10.991], [0.096, 8.623, 7.809], [5.405, 4.219, 6.172], [5.338, 5.537, 10.002], [1.073, 3.748, 7.362], [0.381, 2.865, 8.516], [3.674, 9.359, 5.328], [1.464, 3.234, 11.482], [3.021, 3.514, 5.499], [8.173, 9.003, 9.915], [0.8, 4.905, 5.038], [4.393, 6.407, 17.938], [7.143, 3.803, 17.69], [5.832, 2.933, 11.251], [0.868, 6.426, 5.606], [5.069, 3.951, 10.297], [1.425, 3.586, 5.787], [3.498, 0.993, 8.129], [4.831, 1.484, 5.432], [4.603, 10.494, 7.498], [9.232, 0.804, 10.748], [6.742, 6.724, 6.415], [9.913, 8.779, 6.347], [4.023, 2.496, 7.731], [3.394, 0.602, 9.692], [2.401, 4.578, 11.668], [7.334, 2.642, 10.761], [0.095, 3.664, 12.329], [6.857, 8.356, 6.659], [4.001, 6.356, 10.509], [1.836, 7.172, 11.948], [9.314, 3.032, 9.21], [9.112, 4.011, 14.588], [1.055, 6.288, 7.225], [3.049, 6.04, 11.754], [10.485, 3.352, 13.95], [1.317, 7.613, 8.115], [9.132, 9.702, 11.041], [0.813, 2.128, 5.384], [9.838, 6.633, 11.444], [2.126, 0.716, 7.276], [3.854, 9.852, 12.168], [5.068, 1.537, 11.449], [6.137, 9.443, 5.663], [7.406, 0.75, 8.894], [1.298, 7.166, 9.615], [4.433, 0.178, 10.89], [2.082, 1.943, 12.168], [3.732, 6.366, 13.2], [5.452, 5.758, 6.786], [8.355, 1.829, 9.797], [3.242, 7.932, 5.994], [4.287, 6.706, 6.179], [6.598, 6.094, 10.808], [4.372, 2.923, 6.188], [5.309, 5.519, 8.392], [5.562, 2.659, 14.073], [5.735, 3.75, 15.3], [7.3, 6.282, 16.392], [7.731, 5.767, 18.25], [2.421, 3.18, 21.785], [4.171, 4.594, 22.27], [5.878, 3.484, 19.385], [9.29, 3.254, 19.659], [4.171, 9.841, 22.284], [5.925, 5.706, 21.99], [6.08, 8.752, 19.623], [9.42, 3.176, 21.789], [0.671, 4.591, 22.27], [2.294, 8.431, 19.697], [4.13, 4.138, 20.235], [2.421, 0.454, 21.988], [9.463, 8.333, 19.705], [4.17, 8.467, 23.756], [0.859, 0.434, 17.682], [7.667, 3.218, 23.743], [6.284, 7.947, 15.898], [0.675, 7.082, 19.798], [9.422, 1.925, 23.372], [2.42, 8.428, 21.8], [4.167, 3.222, 23.741], [0.672, 9.839, 22.284], [2.051, 4.217, 17.935], [2.142, 9.384, 17.937], [2.192, 1.327, 19.018], [0.743, 5.75, 18.286], [5.562, 5.488, 18.649], [7.673, 4.592, 22.274], [0.67, 6.026, 23.801], [7.83, 9.765, 20.158], [4.172, 0.783, 23.801], [5.918, 3.181, 21.786], [5.918, 8.429, 21.801], [9.951, 1.665, 18.648], [7.7, 4.557, 20.121], [0.672, 0.782, 23.802], [0.674, 3.22, 23.741], [9.38, 7.071, 18.047], [2.421, 7.173, 23.38], [0.123, 9.968, 15.838], [7.676, 6.025, 23.804], [9.421, 0.448, 21.993], [5.923, 0.454, 21.99], [4.018, 5.941, 16.454], [0.92, 6.821, 16.611], [4.519, 2.54, 18.202], [0.632, 9.589, 20.189], [9.422, 5.704, 21.986], [9.419, 8.425, 21.799], [4.171, 6.027, 23.8], [8.076, 0.596, 18.35], [7.67, 9.839, 22.286], [5.921, 1.93, 23.371], [9.557, 9.63, 18.115], [2.505, 3.155, 19.585], [2.177, 1.28, 16.358], [3.078, 6.708, 18.864], [2.422, 1.93, 23.37], [4.148, 9.393, 20.045], [2.42, 5.706, 21.985], [5.246, 7.855, 17.854], [6.136, 7.594, 13.955], [9.799, 8.191, 16.313], [7.671, 0.78, 23.806], [9.423, 7.172, 23.38], [0.671, 8.467, 23.756], [5.923, 7.175, 23.382], [7.497, 2.05, 19.583], [7.666, 8.466, 23.757], [10.42, 1.74, 14.154], [4.089, 0.213, 17.447], [2.402, 8.633, 14.277], [1.326, 6.503, 14.344], [7.911, 6.705, 12.565], [4.787, 9.294, 15.389], [2.078, 0.607, 14.0], [8.649, 0.206, 14.379], [4.2, 8.409, 13.592], [0.685, 4.144, 20.119], [1.296, 4.029, 14.682], [4.162, 1.942, 14.404], [7.896, 9.044, 15.976], [9.719, 7.426, 14.506], [6.264, -0.297, 18.198], [3.343, 3.664, 16.055], [5.781, 3.57, 12.744], [6.938, 1.82, 14.289], [7.492, 7.326, 19.598], [7.649, 3.297, 15.843], [9.547, 4.6, 18.139], [8.461, 9.349, 12.466]]}, "run_times": ["melt and quench of 2 cells with the learned potential PET-MAD, 64 runs (165 atoms): 2,070 to 5,464 s each on 4 vCPUs (AMD EPYC, Intel Xeon).", "r²SCAN relaxation, 128 runs (165 atoms): 116 to 907 s each on 16 vCPUs (AMD EPYC, Intel Xeon).", "HSE06 single point, 4 runs (165 atoms): 551 to 879 s each on 16 vCPUs (AMD EPYC, Intel Xeon)."]}